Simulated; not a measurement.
{"formula": "Tl2Mo9S11", "space_group": "R-3", "property": "magnetic moments under pressure", "method": {"name": "r²SCAN, from cells of slightly less and more volume with the shape and atoms relaxed, at 0 K", "program": "dft", "known_error": "In our tests of r²SCAN on three strongly magnetic metals, the net moment's fall with pressure was within 12% of the measured one in two of them, but three times too small in YFe₂, and in 29 crystals whose d ln m/d ln V was 1 or more, another meta-GGA found no magnetic order in half, and typically differed by a factor of two in the rest."}, "notes": ["The values leave out spin–orbit coupling."], "caution": "Some of these results are doubtful; see the notes after them.", "structure": {"cell": {"a": 9.408, "c": 35.406}, "sites": [["Tl", "6c", 0, 0, 0.1673], ["Tl", "6c", 0, 0, 0.2697], ["Mo", "18f", 0.0095, 0.8414, 0.4693], ["Mo", "18f", 0.0128, 0.8462, 0.5949], ["Mo", "18f", 0.0117, 0.8423, 0.032], ["S", "6c", 0, 0, 0.0844], ["S", "6c", 0, 0, 0.3527], ["S", "18f", 0.019, 0.6401, 0.6399], ["S", "18f", 0.0189, 0.6421, 0.0777], ["S", "18f", 0.0203, 0.6492, 0.199]], "relaxed_in": "r²SCAN", "starting_structure": "a measured one from the Crystallography Open Database"}, "values": {"log_moment_slope_with_log_volume": null, "hydrostatic_bulk_modulus_GPa": 45.5}, "ground_state": {"method": "r²SCAN", "program": "dft", "energy_above_hull_meV_per_atom": 8, "magnetic_order": "ferromagnetic", "kind_of_order_is_decided_in_this_method": false}, "notes_on_the_results": {"notes": ["With 2% less and more volume (steps of 0.02 in ln V), and the shape and atoms relaxed, in the same magnetic order, the pressure changes by +0.94 and −0.88 GPa, which is a bulk modulus of 45.5 GPa. Each 1% of volume changes a by 0.45% and c by 0.10%.", "The integral of the spin density's size, which is 0.06 μB per atom, changes by −1.19% when squeezed and by −1.69% when stretched. Those make no single slope, as where the spin state changes. The squeezed side alone gives a d ln m/d ln V of 0.60 and the stretched side −0.84, and neither counts as a result.", "Its elastic constants didn't settle whether the structure is mechanically stable, and these results are for it with its symmetry kept.", "The remaining notes are on the crystal's structure and ground state.", "The magnetic order is undecided, since the lowest states are too close to rank with confidence. DFT often gives a metal weak moments that the real one lacks, so this one's may not be real.", "The ground state's Fermi level lies about 0.4 eV below a gap of about 1.0 eV, with 6 holes between them for every 44 atoms."]}, "run_times": {"this_property": ["r²SCAN relaxation in a fixed cell, 5 runs (44 atoms, 108 k-points, spin-polarised): from 2.8 min (4 steps) to 7.8 min (6 steps) on 16 vCPUs (Intel Xeon), summing to 25 min."]}}